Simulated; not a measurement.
{"fragment": "CH2C(N)NC", "formula": "C3H2N2", "face": "RuAl(110)", "about": "Part of a network of reactions for the thermal atomic layer deposition of RuAl on itself. The slab was cut from the crystal at rev-vdW-DF2's lattice (a = 2.993 Å), and is 6.3 Å thick, with its lowest 50% of atoms held and Al and Ru outermost. In rev-vdW-DF2 its surface energy is 42% above that of the lowest face that was tried, (100), at chemical potentials midway between those of the film's equilibria with its two neighbouring solids. In rev-vdW-DF2's tests of this slab with Cl, CO and an adatom, a finer k-mesh than the energies' moved an energy of adsorption by up to 0.007 eV (0.4%), a wider cell (where the site was the same) by 0.01 eV (0.6%), and more held layers by 0.05 eV (2.7%), where the percentages are of those energies' mean size. The clean slab has no moment in rev-vdW-DF2, but r²SCAN+rVV10 has a magnetic state that is 1 meV an atom lower, which isn't used.", "method": "Plane-wave PAW DFT. rev-vdW-DF2 made the structures and vibrations, from starts that learned potentials proposed, and r²SCAN+rVV10, optB88-vdW and RPBE are single points on those structures. optB88-vdW is close kin to rev-vdW-DF2, so their agreement shows little, and RPBE has no dispersion, so it binds large fragments too weakly. A star marks what is adsorbed. Each fragment is alone in its cell on a clean face, where a film that grows is crowded and rough. Energies are electronic, with no zero-point energy unless they say so. The slab is Al32Ru32, with its lowest 32 atoms held, in a cell of 1.01 nm² by 25 Å, with a dipole correction. Its k-mesh is 2×2 shifted for structures and 3×3 for energies, which are extrapolated from a Gaussian smearing of 0.2 eV. Each energy had a search for lower electronic states. rev-vdW-DF2's also tested for a magnet, and the other methods have spin only where it found one. Free molecules and solids were relaxed in rev-vdW-DF2 too, in cells and meshes of their own, and each method has one cutoff for them and the slab. Atoms count as bonded within 1.22 times the sum of their covalent radii plus 0.1 Å, and hollows of different stacking aren't told apart. Wavenumbers are with the slab held still, so by the reduced mass the stretch of a bond to one of its atoms is too low, by up to about half where that atom is much the lighter.", "search": "The learned potential PET-MAD relaxed 112 starts, which were made by docking it at random sites. It then tried 96 changes to the lowest. Another learned potential relaxed 144 more starts. DFT relaxed 5 of the proposed structures.", "known_errors": ["Against 9 binding energies of H, O and small molecules on Ru, Rh and Ir, derived from measurements, the mean absolute error was 0.33 eV (29% of the mean size) in rev-vdW-DF2, 0.49 (43%) in r²SCAN+rVV10, 0.33 (29%) in optB88-vdW and 0.29 (25%) in RPBE. In rev-vdW-DF2, all of them were too strong. RPBE's error is mostly that of NH₃ and two alkanes, which it binds too weakly or not at all. In rev-vdW-DF2, 7 differences between them of over 0.2 eV (0.61 on average) were 25% off, and 100% had the right sign. So rev-vdW-DF2 missed our pass mark (0.2 eV and 25%, with differences under 50% off and 85% right in sign). Trends between faces are barely tested. No measured case had a halogen, a precursor or a large ligand, or was on Mo or a compound.", "A random 75 early fragments were searched again, about three times as hard and from another seed. In rev-vdW-DF2 that found a state over 0.1 eV lower (3% of a mean formation energy) in 6 of them, by at most 0.8 eV. The larger ones among them had had about 50 to 65 starts on PET-MAD, where later ones have 112."], "first_starts_that_became_something_else_on_PET-MAD": {"CH2CN* + CN*": 5, "cyclo[C(NC)CH2N]*": 3}, "formation_energy_eV": {"reaction": "3 CH4(g) + 2 NH3(g) → CH2C(N)NC* + 8 H2(g)", "rev-vdW-DF2": 4.1, "r²SCAN+rVV10": 4.58, "optB88-vdW": 4.05, "RPBE": 5.79, "range": "1.74 eV, 38% of their mean size (0.53 eV without RPBE)", "signs": "agree"}, "in_rev-vdW-DF2": {"bonded": "C to 2 Al and 1 Ru; C to 1 Ru (×2); N to 1 Al and 2 Ru", "bonds_to_the_slab_Å": {"C1–Ru(s)": [1.86], "C1–Al(s)": [2.51, 2.53], "C3–Ru(s)": [2.24], "C4–Ru(s)": [2.31], "N7–Al(s)": [1.86], "N7–Ru(s)": [2.06, 2.13]}, "own_bonds_Å": {"C1–N2": 1.25, "N2–C3": 1.42, "C3–C4": 1.42, "C4–H5": 1.09, "C4–H6": 1.09, "C3–N7": 1.38}, "bader_charge_e": -1.53, "bader_charges_e": {"C1": 0.33, "N2": -1.24, "C3": 0.72, "C4": -0.1, "H5": 0.05, "H6": 0.06, "N7": -1.35}, "work_function_eV": {"clean": 4.91, "with_it": 4.89}, "d_band_centre_of_the_bonded_atoms_when_clean_eV": -0.83, "largest_move_of_a_slab_atom_Å": 0.29, "wavenumbers_cm-1": "128 166 241 317 345 385 420 496 540 612 664 701 844 881 997 1165 1314 1438 1594 3052 3139", "poses_and_their_eV_above_it_on_the_structures_mesh": [["C to 2 Al and 1 Ru; C to 1 Ru (×2); N to 1 Al and 2 Ru", 0.0], ["C to 1 Al and 1 Ru; N to 1 Al and 2 Ru", 0.27], ["C to 1 Ru (×3); N to 2 Al and 1 Ru", 0.38], ["C to 1 Al and 2 Ru; N to 1 Al and 2 Ru", 0.43], ["C to 1 Al and 2 Ru; N to 1 Al; C to 1 Al; C to 1 Ru; N to 1 Al and 2 Ru", 0.47]], "structure_Å": "C1 0.00 0.00 1.66; N2 -0.79 0.58 2.43; C3 -1.47 1.77 2.06; C4 -2.81 2.04 2.41; H5 -3.09 3.07 2.61; H6 -3.34 1.28 2.98; N7 -0.83 2.58 1.15; Al(s) 0.31 1.80 -0.10; Al(s) -1.73 -0.57 -0.08; Ru(s) 0.89 -0.63 0.14; Ru(s) -2.58 1.92 0.12; Ru(s) -0.87 4.34 0.07"}, "run_times": ["a search for a fragment's poses with the learned potential PET-MAD (71 atoms): 729 s on 16 vCPUs (Intel Xeon).", "relaxations with a learned potential, and not DFT (71 atoms): 13 s on one shared H100.", "rev-vdW-DF2 relaxation of a slab, 6 runs (64 to 71 atoms): 22 to 147 s each on 16 vCPUs (AMD EPYC, Intel Xeon).", "rev-vdW-DF2 single point on a slab, with a search for lower electronic states, 3 runs (64 to 71 atoms): 15 to 615 s each on 16 vCPUs (AMD EPYC, Intel Xeon).", "r²SCAN+rVV10 single point on a slab, with a search for lower electronic states, 2 runs (64 to 71 atoms): 137 to 202 s each on 16 vCPUs (AMD EPYC, Intel Xeon).", "optB88-vdW single point on a slab, with a search for lower electronic states, 2 runs (64 to 71 atoms): 29 to 45 s each on 16 vCPUs (AMD EPYC, Intel Xeon).", "RPBE single point on a slab, with a search for lower electronic states, 2 runs (64 to 71 atoms): 24 to 68 s each on 16 vCPUs (AMD EPYC, Intel Xeon).", "rev-vdW-DF2 force constants of an adsorbate by finite differences in the DFT code, 2 runs (71 atoms): 213 to 236 s each on 16 vCPUs (AMD EPYC)."]}